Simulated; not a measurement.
{"formula": "Ca3Pt7Cu2", "space_group": "R-3m", "property": "orbital make-up of the electronic states", "method": {"name": "r²SCAN, with Löwdin's projections of the states", "program": "our DFT code", "known_error": "In our tests on 61 crystals, our DFT code and VASP agreed within 0.05 eV on a centre and 1 point on a share nine times in ten, but another choice of orbitals often changes a share by 10 to 60% of itself, and typically moves a centre by 0.1 eV, or by 0.3 for an early metal's d and 0.7 for a metal's p."}, "notes": ["Our DFT code projects the states on free atoms' orbitals, made orthogonal by Löwdin's method, and our own script averages over energy, so counts and shares are approximate.", "A shell's centre is the mean energy of the middle 80% of its filled states, over all its element's atoms, and its marks are the means around their 10% and 90% points. Its count includes its share of the bonds, so a formally empty shell has one too.", "Energies are from the Fermi level, and states are counted down to −12 eV. A shell may have gaps between its marks, so its centre is a mean and needn't be a level. Weight in a distant band can pull a mark far out, and the centre too.", "Densities of states are of both spins, and are converged to about 5%, except beside narrow peaks and in dips. Those at the Fermi level are averaged over about 0.1 eV, so beside a steep edge they take in its tail.", "The rest of the states lies in shells that aren't named, such as most elements' outer s, or in no orbital, as between the atoms. Most metals' empty p shells aren't projected on, so their neighbours' counts and shares take in part of that weight.", "The empty d shell of Ca is projected on for the shares, and not for the counts.", "The d shell of Ca is wide enough to take in part of the neighbours' states, so its weight at the Fermi level can be too high.", "These states are calculated without spin–orbit coupling, which would split Pt 5d."], "values": {"filled_shells": {"Pt 5d": {"electrons_per_atom": 9.2, "centre_eV": -3.33, "lower_mark_eV": -5.4, "upper_mark_eV": -1.2}, "Cu 3d": {"electrons_per_atom": 9.8, "centre_eV": -2.67, "lower_mark_eV": -4.3, "upper_mark_eV": -1.4}}, "states_at_the_fermi_level_per_eV_per_atom": 0.55, "mean_states_per_eV_per_atom_in_ranges_from_the_fermi_level": {"−1.5 to 0 eV": 0.72, "−0.3 to 0 eV": 0.58, "0 to 0.3 eV": 0.56, "0 to 1.5 eV": 0.41}, "shares_at_the_fermi_level_percent": {"Pt 5d": 64, "Ca 3d": 7, "Cu 3d": 7, "the rest": 23}, "states_at_the_fermi_level_per_eV_per_atom_of_its_element": {"Ca 3d": 0.15, "Pt 5d": 0.6, "Cu 3d": 0.22}}, "structure": {"cell": {"a": 5.383, "c": 25.507}, "sites": [["Ca", "3a", 0, 0, 0], ["Ca", "6c", 0, 0, 0.1409], ["Pt", "3b", 0, 0, 0.5], ["Pt", "18h", 0.1653, 0.8347, 0.2527], ["Cu", "6c", 0, 0, 0.3333]], "relaxed_in": "r²SCAN", "starting_structure": "a calculated one from the Alexandria database"}, "ground_state": {"method": "r²SCAN", "program": "our DFT code", "energy_above_hull_meV_per_atom": 15, "magnetic_order": "none"}, "notes_on_the_results": {"notes": ["Within 1.5 eV of the Fermi level the density of states, per eV and atom and averaged over about 0.1 eV, is highest (1.27) at −1.25 eV. Within 1.5 eV of the Fermi level it is lowest (0.31) at +0.70 eV."]}, "run_times": {"this_property": ["Our DFT code, r²SCAN single point with density of states, 2 runs (12 atoms, 8×8×8 k-mesh, 14×14×14 k-mesh for the density of states): 39 to 43 s each on 16 vCPUs (AMD EPYC).", "Of these, the runs added for the analysis of the shells (methods run: r²SCAN) used 11 vCPU-minutes.", "Of these, the runs added for the analysis of the Fermi level (methods run: r²SCAN) used 10 vCPU-minutes.", "A calculation may also rest on runs that weren't added for it."]}}